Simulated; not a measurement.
{"formula": "HoCrTeO6", "space_group": "P-31c", "property": "orbital make-up of the electronic states", "method": {"name": "r²SCAN+U (U = 1 eV on Cr), with Löwdin's projections of the states", "program": "our DFT code", "known_error": "In our tests on eleven compounds of Cr to Ni, VASP's U, which acts on other orbitals than our DFT code's, gave the d states 1 to 9 points more of the valence edge, in one made the lowest empty state another band's, and moved the d states' centre up by up to 0.4 eV and the anion's p down by up to 0.6 in the five where those were compared, while another choice of orbitals often changes a share by 10 to 60% of itself."}, "notes": ["Our DFT code projects the states on free atoms' orbitals, made orthogonal by Löwdin's method, and our own script averages over energy, so counts and shares are approximate.", "A shell's centre is the mean energy of the middle 80% of its filled states, over all its element's atoms, and its marks are the means around their 10% and 90% points. Its count includes its share of the bonds, so a formally empty shell has one too.", "What a shell has below the lowest energy that is counted, as in the 2s bands of N, O and F, is left out, so its count can be short.", "Energies are from the valence-band top, and states are counted down to −12 eV, or −17 for Te 5s. A shell may have gaps between its marks, so its centre is a mean and needn't be a level. Weight in a distant band can pull a mark far out, and the centre too.", "The U lowers the filled states of the shell that it acts on and raises the empty ones, so these figures depend on its size.", "The shares of the highest filled and the lowest empty state are means over any states that are degenerate with them. Those within 0.3 eV can differ, since a flatter band nearby can outweigh that state.", "The rest of the states lies in shells that aren't named, such as most elements' outer s, or in no orbital, as between the atoms. Most metals' empty p shells aren't projected on, so their neighbours' counts and shares take in part of that weight.", "The d shell of Ho is wide enough to take in part of the neighbours' states, so its weight in the filled states can be too high.", "These states are calculated without spin–orbit coupling, which would split Te 5p.", "The remaining notes are on the crystal's structure and ground state.", "Ho is calculated as trivalent, with its 4f electrons held in the core, so their moment and levels are left out. Its PAW file is pslibrary's, regenerated with an added f projector that was set by agreement with VASP.", "In our tests on oxides, the gap in r²SCAN with a U missed measured ones by 0.5 eV on average, and was about as often too wide as too narrow.", "The ground state's values with spin–orbit coupling are our DFT code's without it, plus the changes that VASP finds in r²SCAN+U, since our DFT code can't add it with our PAW files that hold 4f electrons in the core.", "r²SCAN+U can choose the wrong magnetic order, or give one to a crystal that really has none."], "caution": "The crystal's structure or ground state is in some doubt; see the notes after the results.", "values": {"filled_shells": {"Ho 5d": {"electrons_per_atom": 1.1, "centre_eV": -3.88, "lower_mark_eV": -6.6, "upper_mark_eV": -1.8}, "Cr 3d": {"electrons_per_atom": 4.1, "centre_eV": -1.96, "lower_mark_eV": -5.2, "upper_mark_eV": -0.2}, "Te 5s": {"electrons_per_atom": 0.7, "centre_eV": -9.97, "lower_mark_eV": -10.1, "upper_mark_eV": -7.7}, "Te 5p": {"electrons_per_atom": 1.2, "centre_eV": -6.17, "lower_mark_eV": -6.5, "upper_mark_eV": -4.5}, "O 2p": {"electrons_per_atom": 5.0, "centre_eV": -3.26, "lower_mark_eV": -6.1, "upper_mark_eV": -1.5}}, "shares_within_0.3_eV_of_the_valence_band_top_percent": {"Cr 3d": 57, "O 2p": 38, "Ho 5d": 1, "Te 5p": 1, "Te 5s": 1, "the rest": 2}, "shares_within_0.3_eV_of_the_conduction_band_bottom_percent": {"O 2p": 31, "Te 5s": 27, "Cr 3d": 21, "Ho 5d": 12, "the rest": 9}, "shares_of_the_highest_filled_state_percent": {"Cr 3d": 53, "O 2p": 44, "Ho 5d": 1, "the rest": 2}, "shares_of_the_lowest_empty_state_percent": {"O 2p": 30, "Te 5s": 23, "Cr 3d": 11, "the rest": 36}}, "structure": {"cell": {"a": 5.113, "c": 9.656}, "sites": [["Ho", "2b", 0, 0, 0], ["Cr", "2c", "1/3", "2/3", 0.25], ["Te", "2d", "2/3", "1/3", 0.25], ["O", "12i", 0.009, 0.3642, 0.6395]], "relaxed_in": "r²SCAN+U (U = 1 eV on Cr)", "starting_structure": "a calculated one from the Materials Project"}, "ground_state": {"method": "r²SCAN+U", "program": "our DFT code", "energy_above_hull_meV_per_atom": 0, "magnetic_order_without_4f_moments": "antiferromagnetic"}, "notes_on_the_results": {"notes": ["The remaining notes are on the crystal's structure and ground state.", "Learned potentials relaxed some other structures of this formula and put them higher, and DFT didn't calculate them, so one may still be lower."]}, "run_times": {"this_property": ["Our DFT code, r²SCAN+U single point with density of states (36 atoms, 45 k-points, 462-point k-mesh for the density of states, spin-polarised): 9.5 min on 16 vCPUs (AMD EPYC)."]}}